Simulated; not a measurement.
{"formula": "Sr2CuPdO5", "space_group": "Cmc2_1", "property": "magnetic ground state among collinear orders", "method": {"name": "r²SCAN+U (U = 3 eV on Cu)", "program": "dft", "known_error": "It can choose the wrong order, or give one to a crystal that really has none, and on three antiferromagnets of divalent Cu in our tests, r²SCAN with a U made the strongest coupling 1.3 to 1.9 times the measured one. Its competing phases and elements may have used any of our builds. Put on one zero, their energies agreed within 0.13 meV per atom in nine of ten, but about one magnetic run in fifty ended in another state."}, "notes": ["The moments are spins alone, and a site's is that within a sphere whose radius is about 0.4 of its atom's shortest bond.", "A label such as O5 counts that element's sites, in the structure's order.", "In our tests on ten oxides and oxychlorides of divalent Cu, the gap in r²SCAN with a U missed measured ones by 0.4 eV on average, and was from 1.0 too narrow to 0.4 too wide.", "Where Cu is beyond divalent, the gap and the moments can be false: r²SCAN with a U gave both to LaCuO₃, whose films are paramagnetic metals (Wang et al., arXiv:2504.07369, 2025)."], "caution": "Some of these results are doubtful; see the notes after them.", "values": {"magnetic_order": "antiferromagnetic", "kind_of_order_is_decided_in_this_method": true, "net_moment_μB_per_formula_unit": 0.0, "site_moments_μB": {"Cu": [0.58, -0.58], "O5": [0.14, -0.14]}, "list_of_orders": [{"order": "the ground state's order (spins opposed in all of the Cu–Cu pairs at 3.35 Å and all at 4.93 Å)", "energy_meV_per_magnetic_atom": -31}, {"order": "spins opposed in all of the Cu–Cu pairs at 3.35 Å and half at 4.93 Å", "energy_meV_per_magnetic_atom": -29}, {"order": "spins opposed in all of the Cu–Cu pairs at 3.35 Å and none at 4.93 Å", "energy_meV_per_magnetic_atom": -27}, {"order": "spins opposed in half of the Cu–Cu pairs at 3.35 Å and all at 4.93 Å", "energy_meV_per_magnetic_atom": -22}, {"order": "parallel spins", "energy_meV_per_magnetic_atom": 0}]}, "structure": {"cell": {"a": 3.343, "b": 14.705, "c": 9.575}, "sites": [["Sr", "4a", 0, 0.119, 0], ["Sr", "4a", 0, 0.1211, 0.3981], ["Cu", "4a", 0, 0.4581, 0.2275], ["Pd", "4a", 0, 0.2157, 0.6922], ["O", "4a", 0, 0.0744, 0.6716], ["O", "4a", 0, 0.2858, 0.062], ["O", "4a", 0, 0.289, 0.3232], ["O", "4a", 0, 0.3518, 0.6971], ["O", "4a", 0, 0.4949, 0.4154]], "relaxed_in": "r²SCAN+U (U = 3 eV on Cu)", "starting_structure": "a calculated one from the Alexandria database"}, "ground_state": {"method": "r²SCAN+U", "program": "dft", "energy_above_hull_meV_per_atom": 74}, "notes_on_the_results": {"notes": ["By their coarse meshes of k-points, the list's energies can be several meV off.", "Spins are opposed in all of the Cu–Cu pairs at 3.34 Å. The spins form alternating (112) layers, 2.7 Å apart.", "This is the lowest state found from 12 collinear starts. The list's distances and energies, per Cu, are from rougher runs with fewer k-points, on the structure relaxed from parallel spins. With the two compared states relaxed and with the full k-points, this state lies 33 meV per Cu below parallel spins. The list leaves out further states, from −16.4 up.", "The electrons with a U may settle in several states, and this is the lowest that a search found in this cell."]}}